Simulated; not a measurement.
{"series": "Loss of X from ScCl2X as a radical, in the gas", "what_changes": "the ligand X", "about": "These values are gathered from the members' own records, and the series may have further members that aren't given here. A pair of members is compared in the methods that have both. The methods disagree on it if two put it in opposite orders, each by more than any stated margin, and it's otherwise too close to tell if one is within that margin. Signs are counted likewise. A percentage is null where the mean size is within the margin. Agreement between methods doesn't show that they're right.", "quantities": [{"quantity": "the reaction's enthalpy at 298 K, in kJ/mol", "methods_and_checks": ["Single points, in Gaussian bases, on PBE0-D3(BJ) structures, with shared vibrational and spin–orbit terms. CCSD(T) is in a triple-zeta basis, with MP2's correction to quadruple zeta. A member may never have been made. The check that follows covers only the members that are marked as within it. On 30 measured transition metals' bond enthalpies (nearly all to F, Cl or methyl, and none of them to Zr or Hf), ωB97M-V is off by a mean of 18 kJ/mol (4.8%), and passes the marks that were set beforehand."], "members": [{"member": "ScHCl2 (X = H)", "ωB97M-V": 287.1, "PBE0-D3(BJ)": 275.8, "r²SCAN-D4": 282.8, "ωB97M(2)": 286.0, "CCSD(T)": 296.4}, {"member": "ScEtCl2 (X = Et)", "ωB97M-V": 273.8, "PBE0-D3(BJ)": 269.9, "r²SCAN-D4": 264.9, "ωB97M(2)": 279.1, "CCSD(T)": 289.4}, {"member": "Sc(nPr)Cl2 (X = nPr, propyl)", "ωB97M-V": 279.0, "PBE0-D3(BJ)": 275.9, "r²SCAN-D4": 270.2, "ωB97M(2)": 287.1, "CCSD(T)": 300.0}, {"member": "Sc(iPr)Cl2 (X = iPr, isopropyl)", "ωB97M-V": 254.7, "PBE0-D3(BJ)": 250.9, "r²SCAN-D4": 245.7, "ωB97M(2)": 262.2, "CCSD(T)": 274.0}, {"member": "Sc(iBu)Cl2 (X = iBu, isobutyl)", "ωB97M-V": 283.4, "PBE0-D3(BJ)": 280.1, "r²SCAN-D4": 274.2, "ωB97M(2)": 291.5, "CCSD(T)": 304.7}, {"member": "Sc(tBu)Cl2 (X = tBu, tert-butyl)", "ωB97M-V": 245.5, "PBE0-D3(BJ)": 240.6, "r²SCAN-D4": 235.6, "ωB97M(2)": 255.0, "CCSD(T)": 267.8}, {"member": "Sc(vinyl)Cl2 (X = vinyl, vinyl)", "ωB97M-V": 335.8, "PBE0-D3(BJ)": 329.2, "r²SCAN-D4": 325.6, "ωB97M(2)": 343.2, "CCSD(T)": 351.2}, {"member": "ScPhCl2 (X = Ph)", "ωB97M-V": 328.1, "PBE0-D3(BJ)": 322.1, "r²SCAN-D4": 316.9, "ωB97M(2)": 337.8, "CCSD(T)": 347.2}, {"member": "Sc(SiH3)Cl2 (X = SiH3, silyl)", "ωB97M-V": 223.7, "PBE0-D3(BJ)": 222.9, "r²SCAN-D4": 215.9, "ωB97M(2)": 225.5, "CCSD(T)": 234.6}, {"member": "Sc(SiMe3)Cl2 (X = SiMe3, trimethylsilyl)", "ωB97M-V": 213.5, "PBE0-D3(BJ)": 208.2, "r²SCAN-D4": 199.8, "ωB97M(2)": 214.7, "CCSD(T)": 226.3}, {"member": "ScFCl2 (X = F)", "ωB97M-V": 642.4, "PBE0-D3(BJ)": 635.2, "r²SCAN-D4": 653.0, "ωB97M(2)": 647.5, "CCSD(T)": 655.0}, {"member": "ScCl3 (X = Cl)", "ωB97M-V": 490.5, "PBE0-D3(BJ)": 492.3, "r²SCAN-D4": 503.3, "ωB97M(2)": 494.6, "CCSD(T)": 499.2}, {"member": "ScCl2Br (X = Br)", "ωB97M-V": 414.1, "PBE0-D3(BJ)": 426.4, "r²SCAN-D4": 438.2, "ωB97M(2)": 430.7, "CCSD(T)": 436.7}, {"member": "ScCl2I (X = I)", "note": "ωB97M-V's reaction energy is 26 kJ/mol below CCSD(T)'s 390 (both electronic), so the main value is unsure.", "ωB97M-V": 330.5, "PBE0-D3(BJ)": 347.1, "r²SCAN-D4": 354.2, "ωB97M(2)": 351.3, "CCSD(T)": 356.2}, {"member": "ScCl2(NCO) (X = NCO, isocyanato)", "ωB97M-V": 491.2, "PBE0-D3(BJ)": 495.3, "r²SCAN-D4": 496.0, "ωB97M(2)": 504.0, "CCSD(T)": 511.6}, {"member": "ScCl2(NH2) (X = NH2, amido)", "ωB97M-V": 419.2, "PBE0-D3(BJ)": 413.9, "r²SCAN-D4": 414.0, "ωB97M(2)": 426.1, "CCSD(T)": 431.2}, {"member": "ScCl2(NHMe) (X = NHMe, methylamido)", "ωB97M-V": 387.7, "PBE0-D3(BJ)": 383.7, "r²SCAN-D4": 382.5, "ωB97M(2)": 398.3, "CCSD(T)": 406.5}, {"member": "ScCl2(NHtBu) (X = NHtBu, tert-butylamido)", "ωB97M-V": 395.2, "PBE0-D3(BJ)": 391.1, "r²SCAN-D4": 389.5, "ωB97M(2)": 406.8, "CCSD(T)": 416.0}, {"member": "ScCl2(NMe2) (X = NMe2, dimethylamido)", "ωB97M-V": 365.7, "PBE0-D3(BJ)": 363.1, "r²SCAN-D4": 361.0, "ωB97M(2)": 379.0, "CCSD(T)": 388.8}, {"member": "ScCl2(NEtMe) (X = NEtMe, ethylmethylamido)", "ωB97M-V": 362.3, "PBE0-D3(BJ)": 360.0, "r²SCAN-D4": 357.3, "ωB97M(2)": 376.1, "CCSD(T)": 387.2}, {"member": "ScCl2(NEt2) (X = NEt2, diethylamido)", "note": "ωB97M-V's reaction energy is 31 kJ/mol below CCSD(T)'s 405 (both electronic), so the main value is unsure.", "ωB97M-V": 364.6, "PBE0-D3(BJ)": 362.8, "r²SCAN-D4": 357.7, "ωB97M(2)": 380.3, "CCSD(T)": 395.7}, {"member": "ScCl2(NiPr2) (X = NiPr2, diisopropylamido)", "note": "ωB97M-V's reaction energy is 30 kJ/mol below CCSD(T)'s 413 (both electronic), so the main value is unsure.", "ωB97M-V": 376.1, "PBE0-D3(BJ)": 373.7, "r²SCAN-D4": 367.1, "ωB97M(2)": 390.8, "CCSD(T)": 405.8}, {"member": "ScCl2(hmds) (X = hmds, bis(trimethylsilyl)amido)", "note": "ωB97M-V's reaction energy is 35 kJ/mol below CCSD(T)'s 525 (both electronic), so the main value is unsure.", "ωB97M-V": 483.6, "PBE0-D3(BJ)": 482.8, "r²SCAN-D4": 476.1, "ωB97M(2)": 500.5, "CCSD(T)": 518.2}, {"member": "ScCl2(OH) (X = OH, hydroxo)", "ωB97M-V": 527.5, "PBE0-D3(BJ)": 519.4, "r²SCAN-D4": 527.2, "ωB97M(2)": 536.7, "CCSD(T)": 544.5}, {"member": "ScCl2(OMe) (X = OMe, methoxo)", "note": "ωB97M-V's reaction energy is 27 kJ/mol below CCSD(T)'s 517 (both electronic), so the main value is unsure.", "ωB97M-V": 475.5, "PBE0-D3(BJ)": 467.3, "r²SCAN-D4": 471.4, "ωB97M(2)": 490.7, "CCSD(T)": 502.9}, {"member": "ScCl2(OEt) (X = OEt, ethoxo)", "note": "ωB97M-V's reaction energy is 30 kJ/mol below CCSD(T)'s 521 (both electronic), so the main value is unsure.", "ωB97M-V": 476.3, "PBE0-D3(BJ)": 468.1, "r²SCAN-D4": 471.9, "ωB97M(2)": 492.7, "CCSD(T)": 506.2}, {"member": "ScCl2(OiPr) (X = OiPr, isopropoxo)", "note": "ωB97M-V's reaction energy is 29 kJ/mol below CCSD(T)'s 525 (both electronic), so the main value is unsure.", "ωB97M-V": 485.6, "PBE0-D3(BJ)": 477.7, "r²SCAN-D4": 480.9, "ωB97M(2)": 501.2, "CCSD(T)": 514.1}, {"member": "ScCl2(OtBu) (X = OtBu, tert-butoxo)", "note": "ωB97M-V's reaction energy is 29 kJ/mol below CCSD(T)'s 528 (both electronic), so the main value is unsure.", "ωB97M-V": 488.5, "PBE0-D3(BJ)": 480.6, "r²SCAN-D4": 483.5, "ωB97M(2)": 504.6, "CCSD(T)": 517.9}, {"member": "ScCl2(OSiMe3) (X = OSiMe3, trimethylsiloxo)", "note": "ωB97M-V's reaction energy is 29 kJ/mol below CCSD(T)'s 587 (both electronic), so the main value is unsure.", "ωB97M-V": 550.0, "PBE0-D3(BJ)": 542.2, "r²SCAN-D4": 544.0, "ωB97M(2)": 564.8, "CCSD(T)": 578.6}, {"member": "ScCl2(SH) (X = SH, sulfanyl)", "ωB97M-V": 372.7, "PBE0-D3(BJ)": 376.8, "r²SCAN-D4": 382.8, "ωB97M(2)": 379.6, "CCSD(T)": 383.9}, {"member": "ScCl2(SMe) (X = SMe, methanethiolato)", "ωB97M-V": 343.4, "PBE0-D3(BJ)": 348.0, "r²SCAN-D4": 353.3, "ωB97M(2)": 352.4, "CCSD(T)": 358.9}], "agreement": {"margin": 4.0, "all methods": {"on_each_member's_sign": {"agree": 31, "disagree": 0}, "on_each_pair's_order": {"agree": 432, "disagree": 14, "too_close_to_tell": 19}}, "PBE0-D3(BJ) against ωB97M-V": {"on_each_member's_sign": {"agree": 31, "disagree": 0}, "on_each_pair's_order": {"agree": 448, "disagree": 2, "too_close_to_tell": 15}, "mean_difference": -2.71, "mean_absolute_difference_as_percent_of_the_mean_size": 1.4, "mean_absolute_difference_in_changes_between_members_as_percent_of_their_mean_size": 5.2}, "r²SCAN-D4 against ωB97M-V": {"on_each_member's_sign": {"agree": 31, "disagree": 0}, "on_each_pair's_order": {"agree": 445, "disagree": 2, "too_close_to_tell": 18}, "mean_difference": -2.28, "mean_absolute_difference_as_percent_of_the_mean_size": 2.2, "mean_absolute_difference_in_changes_between_members_as_percent_of_their_mean_size": 8.1}, "ωB97M(2) against ωB97M-V": {"on_each_member's_sign": {"agree": 31, "disagree": 0}, "on_each_pair's_order": {"agree": 440, "disagree": 4, "too_close_to_tell": 21}, "mean_difference": 10.4, "mean_absolute_difference_as_percent_of_the_mean_size": 2.7, "mean_absolute_difference_in_changes_between_members_as_percent_of_their_mean_size": 5.0}, "CCSD(T) against ωB97M-V": {"on_each_member's_sign": {"agree": 31, "disagree": 0}, "on_each_pair's_order": {"agree": 437, "disagree": 8, "too_close_to_tell": 20}, "mean_difference": 20.6, "mean_absolute_difference_as_percent_of_the_mean_size": 5.3, "mean_absolute_difference_in_changes_between_members_as_percent_of_their_mean_size": 6.9}}}, {"quantity": "the length of the bond that breaks, in Å", "methods_and_checks": ["Relaxed in PBE0-D3(BJ), in the DFT code. On 33 measured gas-phase bond lengths, PBE0-D3(BJ) is off by a mean of 0.009 Å (0.5%), and passes the marks that were set beforehand."], "members": [{"member": "ScHCl2 (X = H)", "PBE0-D3(BJ)": 1.794}, {"member": "ScEtCl2 (X = Et)", "PBE0-D3(BJ)": 2.119}, {"member": "Sc(nPr)Cl2 (X = nPr, propyl)", "PBE0-D3(BJ)": 2.124}, {"member": "Sc(iPr)Cl2 (X = iPr, isopropyl)", "PBE0-D3(BJ)": 2.122}, {"member": "Sc(iBu)Cl2 (X = iBu, isobutyl)", "PBE0-D3(BJ)": 2.124}, {"member": "Sc(tBu)Cl2 (X = tBu, tert-butyl)", "PBE0-D3(BJ)": 2.123}, {"member": "Sc(vinyl)Cl2 (X = vinyl, vinyl)", "PBE0-D3(BJ)": 2.097}, {"member": "ScPhCl2 (X = Ph)", "PBE0-D3(BJ)": 2.095}, {"member": "Sc(SiH3)Cl2 (X = SiH3, silyl)", "PBE0-D3(BJ)": 2.713}, {"member": "Sc(SiMe3)Cl2 (X = SiMe3, trimethylsilyl)", "PBE0-D3(BJ)": 2.715}, {"member": "ScFCl2 (X = F)", "PBE0-D3(BJ)": 1.814}, {"member": "ScCl3 (X = Cl)", "PBE0-D3(BJ)": 2.269}, {"member": "ScCl2Br (X = Br)", "PBE0-D3(BJ)": 2.421}, {"member": "ScCl2I (X = I)", "PBE0-D3(BJ)": 2.646}, {"member": "ScCl2(NCO) (X = NCO, isocyanato)", "PBE0-D3(BJ)": 1.963}, {"member": "ScCl2(NH2) (X = NH2, amido)", "PBE0-D3(BJ)": 1.941}, {"member": "ScCl2(NHMe) (X = NHMe, methylamido)", "PBE0-D3(BJ)": 1.935}, {"member": "ScCl2(NHtBu) (X = NHtBu, tert-butylamido)", "PBE0-D3(BJ)": 1.938}, {"member": "ScCl2(NMe2) (X = NMe2, dimethylamido)", "PBE0-D3(BJ)": 1.937}, {"member": "ScCl2(NEtMe) (X = NEtMe, ethylmethylamido)", "PBE0-D3(BJ)": 1.936}, {"member": "ScCl2(NEt2) (X = NEt2, diethylamido)", "PBE0-D3(BJ)": 1.947}, {"member": "ScCl2(NiPr2) (X = NiPr2, diisopropylamido)", "PBE0-D3(BJ)": 1.945}, {"member": "ScCl2(hmds) (X = hmds, bis(trimethylsilyl)amido)", "PBE0-D3(BJ)": 1.978}, {"member": "ScCl2(OH) (X = OH, hydroxo)", "PBE0-D3(BJ)": 1.825}, {"member": "ScCl2(OMe) (X = OMe, methoxo)", "PBE0-D3(BJ)": 1.817}, {"member": "ScCl2(OEt) (X = OEt, ethoxo)", "PBE0-D3(BJ)": 1.816}, {"member": "ScCl2(OiPr) (X = OiPr, isopropoxo)", "PBE0-D3(BJ)": 1.815}, {"member": "ScCl2(OtBu) (X = OtBu, tert-butoxo)", "PBE0-D3(BJ)": 1.813}, {"member": "ScCl2(OSiMe3) (X = OSiMe3, trimethylsiloxo)", "PBE0-D3(BJ)": 1.832}, {"member": "ScCl2(SH) (X = SH, sulfanyl)", "PBE0-D3(BJ)": 2.366}, {"member": "ScCl2(SMe) (X = SMe, methanethiolato)", "PBE0-D3(BJ)": 2.347}]}]}